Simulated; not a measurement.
{"formula": "Mg2Au3", "space_group": "Fdd2", "property": "relaxed structure and formation energy", "method": {"name": "r²SCAN", "program": "our DFT code", "known_error": "On alloys and other crystals with few anions or none in our tests, it missed measured formation enthalpies by 0.05 eV per atom and volumes by 1.5% on average. Its competing phases and elements may have used any of our builds. Put on one zero, their energies agreed within 0.13 meV per atom in nine of ten, but about one magnetic run in fifty ended in another state."}, "notes": ["A learned potential took the relaxation's first steps, and DFT finished it. No distortion of lower symmetry was looked for, except any that an order of spins or orbitals brings, so the crystal may be unstable against one.", "The values with spin–orbit coupling rest on a further run, with no atom moved. All the others leave it out. In our tests on six compounds, our DFT code and VASP differed by 0.01 eV per atom on average in the coupling's effect on the formation energy.", "The hull is built from a list of measured and predicted phases of these elements, in the same method. Most of those were relaxed by a learned potential and then loosely by DFT, which in a few left the potential's cell as it was.", "In our tests the cohesive energies of 22 transition metals missed by 0.4 eV per atom on average, and a compound carries its elements' errors in proportion.", "The states at the Fermi level are averaged over about 0.1 eV.", "A label such as Au1 counts that element's sites, in the structure's order.", "The formation energy is relative to hcp Mg and fcc Au."], "values": {"formation_energy_eV_per_atom": -0.503, "energy_above_hull_meV_per_atom": 30, "cohesive_energy_eV_per_atom": 3.24, "band_gap_eV": 0.0, "states_at_fermi_level_per_eV_per_atom": 0.27, "unenhanced_sommerfeld_coefficient_mJ_per_K2_per_mol_of_atoms": 0.64, "density_g_per_cm3": 12.13, "volume_Å3_per_atom": 17.52, "magnetic_order": "none", "formation_energy_with_spin_orbit_eV_per_atom": -0.513, "band_gap_with_spin_orbit_eV": 0.0, "states_at_fermi_level_with_spin_orbit_per_eV_per_atom": 0.27, "dimensions_of_bonding": 3, "is_polar": true, "nearest_neighbours_Å": {"Mg–Au": 2.73}, "neighbours": {"Mg": "9 Au at 2.73 to 3.03 Å and 2 Mg at 3.09 Å", "Au1": "6 Mg (2 at 2.73, 2 at 2.76 and 2 at 3.01 Å) and 6 Au (2 at 2.90, 2 at 3.05 and 2 at 3.18 Å) [distorted anticuboctahedron]", "Au2": "6 Mg at 2.77 to 3.03 Å and 6 Au at 2.79 to 3.18 Å"}, "lowest_mixture_of_other_formulas": [{"formula": "MgAu", "space_group": "Pm-3m", "share_of_atoms": 0.6, "formation_energy_eV_per_atom": -0.61, "structure_is_from": "the Materials Project"}, {"formula": "MgAu3", "space_group": "Cmcm", "share_of_atoms": 0.4, "formation_energy_eV_per_atom": -0.408, "structure_is_from": "the Materials Project"}], "energy_above_that_mixture_meV_per_atom": 26}, "structure": {"cell": {"a": 9.63, "b": 13.869, "c": 5.246}, "sites": [["Mg", "16b", 0.0347, 0.1965, 0], ["Au", "8a", 0, 0, 0.0585], ["Au", "16b", 0.0412, 0.1072, 0.5275]], "relaxed_in": "r²SCAN", "before_relaxation": {"source": "a calculated one from the Alexandria database", "space_group": "Fdd2", "cell": {"a": 9.72, "b": 13.976, "c": 5.311}, "sites": [["Mg", "16b", 0.0343, 0.1968, 0], ["Au", "8a", 0, 0, 0.0586], ["Au", "16b", 0.0413, 0.1071, 0.5288]]}}, "notes_on_the_results": {"notes": ["The crystal lies 30 meV per atom above another structure of this formula, one from Alexandria in space group I4/mmm. That structure has a formation energy of −0.533 eV per atom and 17.5 Å³ per atom, and is listed with 5 atoms in its primitive cell. On its own mesh of k-points, that structure's gap is zero in r²SCAN.", "No lower state came from starting with parallel spins."]}, "run_times": {"relaxation_and_ground_state": ["The learned potential PET-MAD, first guess at the structure, which DFT may not use (10 atoms): 11 s on 4 vCPUs (Intel Xeon).", "Our DFT code, r²SCAN single point, 5 runs (10 atoms): from 10 s (75 k-points, spin-polarised) to 52 s (500 k-points) on 4 vCPUs, summing to 2.4 min.", "Our DFT code, r²SCAN relaxation, 2 runs (10 atoms): 9 s (240 k-points, 6 steps) and 26 s (500 k-points, 7 steps) on 16 vCPUs.", "Our DFT code, r²SCAN single point with band energies (10 atoms, 240 k-points, bands at 218 k-points): 14 s on 16 vCPUs (AMD EPYC).", "Our DFT code, r²SCAN single point with density of states (10 atoms, 162 k-points, 1,296-point k-mesh for the density of states): 24 s on 16 vCPUs (Intel Xeon).", "Our DFT code, r²SCAN+SOC single point with density of states (10 atoms, 162 k-points, 1,296-point k-mesh for the density of states): 47 s on 16 vCPUs (Intel Xeon).", "Together these used 42 vCPU-minutes."]}}